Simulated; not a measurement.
{"formula": "Cd2ZnSe2S", "space_group": "Cmc2_1", "property": "Seebeck coefficient against doping and temperature", "of": {"carriers": "holes"}, "method": {"name": "Boltzmann equation at a constant relaxation time, on HSE06's bands with spin–orbit coupling, as our own script fitted them to its levels and r²SCAN's", "program": "The DFT code and BoltzTraP2 26.3.1", "known_error": "In our only tests with gaps over 1 eV in r²SCAN, on three oxides and TiCoSb, whose gaps reach 2.2 eV, it fell short of all 14 measured coefficients, typically by a third."}, "notes": ["BoltzTraP2 interpolated the bands from 111 k-points that symmetry leaves distinct, and misses further points near the edges by about 1 meV.", "Each mass is that of one parabolic band with as many holes and the same conductivity or Seebeck coefficient.", "The values without an axis are for grains of all orientations side by side.", "While one sign of carrier conducts, the coefficient depends on how the relaxation time changes with energy, and not on its length. The second set of values has scattering in proportion to the density of states, which in doped crystals missed measurements by more, nearly always falling short, and sometimes had the wrong sign.", "The highest power factor is sought among the dopings of 10¹⁷ to 10²¹ per cm³ that give the coefficient the carriers' own sign, and leave the Fermi level within 0.5 eV of the gap.", "Doping only moves the Fermi level in the static crystal's bands, which is crude at 10²¹ per cm³. Phonon drag and polarons are left out, and whether the crystal can be so doped or so heated isn't calculated.", "The remaining notes are on the crystal's structure and ground state.", "The gap in r²SCAN+rVV10 is typically 20 to 30% too narrow, by our tests."], "values": {"net_doping_per_cm3": [1e+18, 1e+19, 1e+20, 1e+21], "seebeck_coefficient_microvolt_per_K": {"300 K": [465, 277, 136, 44], "600 K": [599, 403, 221, 87], "900 K": [669, 472, 281, 122]}, "seebeck_coefficient_with_scattering_by_density_of_states_microvolt_per_K": {"300 K": [363, 178, 68, 14], "600 K": [498, 303, 139, 33], "900 K": [574, 377, 193, 55]}, "seebeck_coefficient_by_axis_microvolt_per_K": {"a": {"300 K": [438, 250, 116, 40], "600 K": [574, 378, 203, 77], "900 K": [648, 451, 262, 108]}, "b": {"300 K": [484, 296, 147, 45], "600 K": [612, 416, 230, 88], "900 K": [677, 479, 286, 122]}, "c": {"300 K": [513, 321, 154, 48], "600 K": [624, 427, 237, 96], "900 K": [689, 492, 298, 138]}}, "conductivity_over_relaxation_time_1e18_per_ohm_m_s": {"300 K": [0.035, 0.33, 2.8, 23], "600 K": [0.028, 0.28, 2.7, 23], "900 K": [0.025, 0.25, 2.5, 21]}, "conductivity_over_relaxation_time_by_axis_1e18_per_ohm_m_s": {"a": {"300 K": [0.056, 0.52, 3.5, 24], "600 K": [0.036, 0.36, 3.1, 23], "900 K": [0.029, 0.29, 2.7, 21]}, "b": {"300 K": [0.029, 0.28, 2.7, 24], "600 K": [0.027, 0.27, 2.6, 24], "900 K": [0.025, 0.25, 2.5, 22]}, "c": {"300 K": [0.02, 0.2, 2.2, 21], "600 K": [0.022, 0.22, 2.2, 21], "900 K": [0.021, 0.21, 2.1, 21]}}, "fermi_level_below_the_valence_band_top_eV": {"300 K": [-0.07, -0.01, 0.08, 0.28], "600 K": [-0.22, -0.09, 0.04, 0.27], "900 K": [-0.39, -0.21, -0.02, 0.24]}, "conductivity_mass_in_electron_masses": {"300 K": [0.8, 0.84, 1.0, 1.2], "600 K": [1.0, 1.0, 1.1, 1.2], "900 K": [1.1, 1.1, 1.1, 1.3]}, "seebeck_mass_in_electron_masses": {"300 K": [0.8, 0.85, 1.1, 1.5], "600 K": [1.1, 1.1, 1.2, 1.5], "900 K": [1.3, 1.3, 1.4, 1.5]}, "highest_power_factor_over_relaxation_time_1e10_W_per_m_K2_s": {"300 K": 5.6, "600 K": 17, "900 K": 32}, "doping_at_that_power_factor_per_cm3": {"300 K": 2e+20, "600 K": 6e+20, "900 K": 9e+20}, "seebeck_coefficient_at_that_power_factor_microvolt_per_K": {"300 K": 102, "600 K": 110, "900 K": 127}, "gap_of_these_bands_eV": 1.94}, "structure": {"cell": {"a": 12.505, "b": 7.166, "c": 6.708}, "sites": [["Cd", "8b", 0.1588, 0.1754, 0], ["Zn", "4a", 0, 0.3515, 0.4833], ["Se", "8b", 0.1557, 0.1793, 0.6059], ["S", "4a", 0, 0.3563, 0.1348]], "relaxed_in": "r²SCAN+rVV10", "starting_structure": "a calculated one from the Alexandria database"}, "ground_state": {"method": "r²SCAN+rVV10", "program": "dft", "energy_above_hull_meV_per_atom": 22, "magnetic_order": "none"}, "notes_on_the_results": {"notes": ["The bands are r²SCAN's, corrected by a fit to HSE06's own levels at 38 k-points. Near the edges the fit misses a point that is left out of it by about 2 meV, on average.", "The bands have a gap of 1.94 eV, against a gap of 1.46 eV in r²SCAN with spin–orbit coupling.", "Within 0.3 eV of their top, the valence bands have maxima at Γ (one valley) and at Γ (one valley, 0.07 eV lower)."]}, "run_times": {"this_property": ["r²SCAN single point, 2 runs (12 atoms): 9 s (36 k-points) and 20 s (128 k-points) on 4 vCPUs (AMD EPYC).", "r²SCAN single point with band energies, 3 runs (12 atoms, 36 k-points): from 10 s (bands at 4 k-points) to 27 s (bands at 57 k-points) on 4 vCPUs (AMD EPYC), summing to 47 s.", "r²SCAN+SOC single point with band energies, 6 runs (12 atoms, 36 k-points): from 19 s (bands at 4 k-points) to 44 s (bands at 49 k-points) on 16 vCPUs (AMD EPYC), summing to 3.1 min.", "Gaussian-process model of a hybrid's correction to the bands, 3 runs: 2 s each on 4 vCPUs (AMD EPYC), summing to 6 s.", "HSE06+SOC single point with band energies, 5 runs (12 atoms, 3×3×3 k-mesh, bands at 6 k-points, light settings): 84 s to 1.9 min each on 32 vCPUs (AMD EPYC), summing to 8.9 min.", "BoltzTraP2, band interpolation and Boltzmann transport (12 atoms, 14 bands, 111 irreducible k-points): 9 s on 4 vCPUs (AMD EPYC).", "BoltzTraP2, band interpolation and search for valleys (12 atoms, 14 bands, 111 irreducible k-points): 8 s on 4 vCPUs (AMD EPYC).", "Together these used 5.7 vCPU-hours."]}}